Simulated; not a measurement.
{"molecule": "LaH(tBu)2", "what": "How bis(tert-butyl)hydridolanthanum ionises, takes up an electron and breaks into ions, in the gas", "formula": "C8H19La", "ligands": {"tBu": "tert-butyl"}, "about": "Each species is calculated as one molecule in vacuum, in its lowest form found. Molecules are chosen to fill series, and some have never been made.", "note": "LaH(tBu)2 has 2 further La–C contacts at a bonding distance (2.88, 2.90 Å) and 2 further La–H contacts at a bonding distance (2.54, 2.55 Å).", "series": ["The ions of MH(tBu)2, in the gas", "The ions of LaHX2, in the gas", "Ions by the loss of H from MH(tBu)2, in the gas", "Ions by the loss of H from LaHX2, in the gas", "Ions by the loss of tBu from MH(tBu)2, in the gas", "Ions by the loss of X from LaHX2, in the gas"], "method": {"program": "PySCF 2.15.1, with density fitting. Our own code converges most of its orbitals, by direct minimisation, moves the atoms, and does some of its sums in a faster order.", "structures": "Relaxed in ωB97X-D3(BJ) and def2-TZVP (def2-SVP on C and H past 12 atoms), with core potentials beyond Kr, and with diffuse s and p functions for an anion. Differences of its forces gave the harmonic vibrations. Hirshfeld's charges and spins rest on spherical, spin-restricted Hartree–Fock atoms in their ground configurations, with fractional fillings.", "search": "A neutral's shapes, conformers and spins were searched with the learned potential OrbMol-v2, and then with DFT. Each ion was relaxed in its likely spins, first in def2-SVP, from the neutral's structure, from forms that the potential proposed and, with up to 8 atoms, from stretched and bent ones. It's the lowest form that any start reached, even if its bonds changed. Other isomers weren't searched for, and may lie lower.", "energies": "Differences of single points on those structures, with all electrons and scalar relativity (X2C), in x2c-TZVPPall with diffuse s, p and d functions (on H, x2c-TZVPall with a diffuse s). Each electronic state is the lowest found in ωB97X-D3(BJ), and the other methods start from it. Open shells are unrestricted, and so is a singlet where that was found to lower it. The main method is ωB97M-V, whose VV10 term is added after convergence, and B2GP-PLYP is a double hybrid. Each species has the spin that is lowest in ωB97M-V, unless all three other functionals put another lower. PBE0, and r²SCAN more so, tend to spread a hole or an extra electron too widely, which makes such ions too stable. An anion counts only if it holds its electron, in ωB97M-V and at its own structure, since the energy of one that doesn't depends on the basis.", "shared_terms": "Every method's value includes the same spin–orbit shift, from two-component X2C with Boettger's screening, in a split-valence basis, with 30% exact and 70% non-collinear Slater exchange, whose spin part is scaled where a transition metal's spin would otherwise change. In tests that scaling itself lowered a state by up to 0.14 eV (2% of an ionisation energy), and which states had it isn't recorded. The shift can also miss much of a degenerate level's lowering, which matters most in small radicals of heavy metals. Adiabatic values and thresholds are for 0 K, with the same unscaled zero-point energies. Vertical ones have none. An affinity is positive where the anion lies below the neutral.", "neutrals_whose_search_was_refined_in_PBE0-D3(BJ)_in_dft": ["LaH(tBu)2", "La(tBu)2", "tBu"]}, "checks_against_measurements": ["On 24 measured vertical ionisation energies of transition metals' compounds (d⁰ and d¹⁰ halides and oxides, metallocenes and two carbonyls), ωB97M-V is off by a mean of 0.22 eV (2.3%), which passes the limit of 5% that was set beforehand, as do its trends. It had no case like this one, so this counts as unchecked.", "On 23 measured adiabatic ionisation energies of transition metals' compounds (small oxides, carbonyls, Cp compounds and three monofluorides), ωB97M-V is off by a mean of 0.22 eV (2.9%), which passes the limit of 5% that was set beforehand, as do its trends. It had no case like this one, so this counts as unchecked.", "On 36 measured adiabatic electron affinities of transition metals' compounds (mostly oxides and carbonyls, with only two halides), ωB97M-V is off by a mean of 0.20 eV (9.8%), which passes the limit of 12% that was set beforehand, as do its trends. It had no case like this one, so this counts as unchecked.", "On 14 measured vertical detachment energies (two thirds of them of metal halides' closed-shell anions), ωB97M-V is off by a mean of 0.13 eV (2.7%), but that is too few to judge. It gave no value for 1 more. Its mean signed error is -2.0%, and its largest is 0.22 eV. Its differences between related molecules are 17% off, and 5 of the 5 that are clearly not zero have the right sign. The other methods' mean errors are PBE0-D3(BJ) 11.1% on 14, r²SCAN-D4 15.0% on 14, B2GP-PLYP-D3(BJ) 5.4% on 14, CCSD(T) 1.2% on 14.", "On 16 measured thresholds of dissociative ionisation (of halomethanes, three hydrides and three carbonyls), ωB97M-V is off by a mean of 0.25 eV (2.1%), which passes the limit of 3% that was set beforehand, as do its trends. It had no case like this one, so this counts as unchecked.", "Vertical affinities and the other thresholds have no check of their own."], "check_of_the_search": "120 of these molecules, of up to 25 atoms, were drawn at random and calculated again from other starts, with twice the search. Of 63 main-group ones, 59 kept their ionisation energies and adiabatic affinity within 0.05 eV (about 0.5% of an ionisation energy), and in 1 a value changed by over 0.2 eV or only one search found the ion. Of 57 with a transition metal, 54 kept their ionisation energies and adiabatic affinity within 0.05 eV (about 0.5% of an ionisation energy), and in none a value changed by over 0.2 eV or only one search found the ion.", "check_in_a_second_code": "Psi4 1.11 repeated ωB97M-V's single points for 56 small molecules drawn at random, from its own first guess and with no search for the electronic state. Of 99 adiabatic ionisation energies and affinities, 88 agree within 0.02 eV (about 0.2% of an ionisation energy, or 1% of an affinity), and 9 differ by over 0.1 eV. In 8 of those Psi4's total energies are the higher, as they would be if it stopped in a higher state. The median difference is 0.3 meV. ", "ionisation": {"vertical_ionisation_energy": {"eV": {"ωB97M-V": 7.02, "PBE0-D3(BJ)": 6.73, "r²SCAN-D4": 6.56, "B2GP-PLYP-D3(BJ)": 6.95}, "agreement": "They agree on its sign, and span 0.46 eV (7% of ωB97M-V's).", "of_which_eV": {"spin–orbit": 0.0}}, "adiabatic_ionisation_energy": {"eV": {"ωB97M-V": 6.14, "PBE0-D3(BJ)": 5.99, "r²SCAN-D4": 5.9, "B2GP-PLYP-D3(BJ)": 6.09}, "agreement": "They agree on its sign, and span 0.24 eV (4% of ωB97M-V's).", "of_which_eV": {"zero-point": 0.04, "spin–orbit": 0.0}}, "the_ion's_relaxation_from_the_neutral's_structure_in_ωB97M-V_eV": -0.92, "the_orbital_that_is_emptied_in_ωB97M-V": {"percent_on": {"C 2p": 58, "H 1s": 17, "La 5d": 16}, "rms_radius_Å": 2.0, "without_that_electron_it_is_a": "doublet"}}, "attachment": {"vertical_electron_affinity": {"eV": {"ωB97M-V": 0.19, "PBE0-D3(BJ)": 0.39, "r²SCAN-D4": 0.45, "B2GP-PLYP-D3(BJ)": 0.29}, "agreement": "They agree on its sign, and span 0.26 eV (137% of ωB97M-V's).", "of_which_eV": {"spin–orbit": 0.0}}, "adiabatic_electron_affinity": {"eV": {"ωB97M-V": 0.44, "PBE0-D3(BJ)": 0.57, "r²SCAN-D4": 0.63, "B2GP-PLYP-D3(BJ)": 0.55}, "agreement": "They agree on its sign, and span 0.19 eV (43% of ωB97M-V's).", "of_which_eV": {"zero-point": 0.03, "spin–orbit": -0.01}}, "anion's_vertical_detachment_energy": {"eV": {"ωB97M-V": 0.54, "PBE0-D3(BJ)": 0.68, "r²SCAN-D4": 0.69, "B2GP-PLYP-D3(BJ)": 0.62}, "agreement": "They agree on its sign, and span 0.15 eV (28% of ωB97M-V's).", "of_which_eV": {"spin–orbit": 0.0}}, "the_ion's_relaxation_from_the_neutral's_structure_in_ωB97M-V_eV": -0.22, "the_extra_electron's_orbital_in_the_relaxed_anion_in_ωB97M-V": {"percent_on": {"La 6s": 37, "La 5d": 30, "beyond the free atoms' filled and partly filled shells": 26}, "rms_radius_Å": 3.0, "without_that_electron_it_is_a": "singlet"}}, "breaking": {"a_threshold_is": "The least energy that an electron has to bring, for two parts at rest in their lowest forms. An ion can appear later than that, since no barrier or rate of breaking is calculated, and attachment happens only at the molecule's resonances, which aren't calculated either. A negative threshold means that the step gives out energy. To break a bond into neutrals or an ion pair, an electron usually has to excite the molecule first, which can take several eV more than the energy given. Only the breaks that are listed were calculated, and another, such as one within a ligand or the loss of H2 or HX, may need less.", "breaks": [{"parts": [{"species": "La(tBu)2", "name": "bis(tert-butyl)lanthanum", "spins": {"La(tBu)2": "doublet", "La(tBu)2⁺": "singlet", "La(tBu)2⁻": "singlet"}, "in_ωB97M-V_eV": {"adiabatic ionisation energy": 4.42, "adiabatic electron affinity": 0.63}, "notes": ["La(tBu)2 has 2 further La–C contacts at a bonding distance (2.90 Å) and 4 further La–H contacts at a bonding distance (2.60, 2.67 Å)."]}, {"species": "H", "name": "hydrogen atom", "spins": {"H": "doublet", "H⁺": "singlet", "H⁻": "singlet"}, "in_ωB97M-V_eV": {"adiabatic ionisation energy": 13.45, "adiabatic electron affinity": 0.76}}], "thresholds": [{"bond dissociation energy at 0 K": "LaH(tBu)2 → La(tBu)2 + H", "eV": {"ωB97M-V": 3.04, "PBE0-D3(BJ)": 2.79, "r²SCAN-D4": 2.78, "B2GP-PLYP-D3(BJ)": 2.81}, "agreement": "They agree on its sign, and span 0.26 eV (9% of ωB97M-V's).", "of_which_eV": {"zero-point": -0.11, "spin–orbit": 0.0}}, {"dissociative ionisation": "e⁻ + LaH(tBu)2 → La(tBu)2⁺ + H + 2 e⁻", "eV": {"ωB97M-V": 7.46, "PBE0-D3(BJ)": 7.3, "r²SCAN-D4": 7.34, "B2GP-PLYP-D3(BJ)": 7.31}, "agreement": "They agree on its sign, and span 0.16 eV (2% of ωB97M-V's).", "of_which_eV": {"zero-point": -0.07, "spin–orbit": 0.02}, "dissociation_energy_of_LaH(tBu)2⁺_into_these_in_ωB97M-V_eV": 1.32}, {"dissociative ionisation": "e⁻ + LaH(tBu)2 → La(tBu)2 + H⁺ + 2 e⁻", "eV": {"ωB97M-V": 16.49, "PBE0-D3(BJ)": 16.42, "r²SCAN-D4": 16.38, "B2GP-PLYP-D3(BJ)": 16.38}, "agreement": "They agree on its sign, and span 0.11 eV (1% of ωB97M-V's).", "of_which_eV": {"zero-point": -0.11, "spin–orbit": 0.0}, "dissociation_energy_of_LaH(tBu)2⁺_into_these_in_ωB97M-V_eV": 10.35}, {"dissociative attachment": "e⁻ + LaH(tBu)2 → La(tBu)2⁻ + H", "eV": {"ωB97M-V": 2.41, "PBE0-D3(BJ)": 2.24, "r²SCAN-D4": 2.3, "B2GP-PLYP-D3(BJ)": 2.18}, "agreement": "They agree on its sign, and span 0.23 eV (10% of ωB97M-V's).", "of_which_eV": {"zero-point": -0.15, "spin–orbit": 0.0}, "dissociation_energy_of_LaH(tBu)2⁻_into_these_in_ωB97M-V_eV": 2.84}, {"dissociative attachment": "e⁻ + LaH(tBu)2 → La(tBu)2 + H⁻", "eV": {"ωB97M-V": 2.27, "PBE0-D3(BJ)": 2.2, "r²SCAN-D4": 2.1, "B2GP-PLYP-D3(BJ)": 2.3}, "agreement": "They agree on its sign, and span 0.20 eV (9% of ωB97M-V's).", "of_which_eV": {"zero-point": -0.11, "spin–orbit": 0.0}, "dissociation_energy_of_LaH(tBu)2⁻_into_these_in_ωB97M-V_eV": 2.71}, {"ion pair": "e⁻ + LaH(tBu)2 → La(tBu)2⁺ + H⁻ + e⁻", "eV": {"ωB97M-V": 6.7, "PBE0-D3(BJ)": 6.72, "r²SCAN-D4": 6.67, "B2GP-PLYP-D3(BJ)": 6.8}, "agreement": "They agree on its sign, and span 0.13 eV (2% of ωB97M-V's).", "of_which_eV": {"zero-point": -0.07, "spin–orbit": 0.02}}]}, {"parts": [{"species": "LaH(tBu)", "name": "(tert-butyl)hydridolanthanum", "spins": {"LaH(tBu)": "doublet", "LaH(tBu)⁺": "singlet", "LaH(tBu)⁻": "singlet"}, "in_ωB97M-V_eV": {"adiabatic ionisation energy, to LaH(tBu)⁺ (rearranged)": 4.74, "adiabatic electron affinity": 0.7}, "notes": ["LaH(tBu) has 2 further La–C contacts at a bonding distance (2.94, 2.95 Å) and 2 further La–H contacts at a bonding distance (2.65, 2.67 Å).", "LaH(tBu)⁺ has 1 new La–C contact at a bonding distance (2.82 Å) and 1 new La–H contact at a bonding distance (2.49 Å).", "In the search's def2-SVP, the lowest form with the neutral's bonds is a singlet 0.1 eV higher, which may not be a minimum."]}, {"species": "tBu", "name": "tert-butyl radical", "spins": {"tBu": "doublet", "tBu⁺": "singlet", "tBu⁻": "singlet"}, "in_ωB97M-V_eV": {"adiabatic ionisation energy": 6.61, "adiabatic electron affinity": -0.14}}], "thresholds": [{"bond dissociation energy at 0 K": "LaH(tBu)2 → LaH(tBu) + tBu", "eV": {"ωB97M-V": 2.5, "PBE0-D3(BJ)": 2.31, "r²SCAN-D4": 2.19, "B2GP-PLYP-D3(BJ)": 2.48}, "agreement": "They agree on its sign, and span 0.31 eV (12% of ωB97M-V's).", "of_which_eV": {"zero-point": -0.07, "spin–orbit": 0.04}}, {"dissociative ionisation": "e⁻ + LaH(tBu)2 → LaH(tBu)⁺ (rearranged) + tBu + 2 e⁻", "eV": {"ωB97M-V": 7.25, "PBE0-D3(BJ)": 7.12, "r²SCAN-D4": 7.03, "B2GP-PLYP-D3(BJ)": 7.3}, "agreement": "They agree on its sign, and span 0.27 eV (4% of ωB97M-V's).", "of_which_eV": {"zero-point": -0.05, "spin–orbit": 0.02}, "dissociation_energy_of_LaH(tBu)2⁺_into_these_in_ωB97M-V_eV": 1.11}, {"dissociative ionisation": "e⁻ + LaH(tBu)2 → LaH(tBu) + tBu⁺ + 2 e⁻", "eV": {"ωB97M-V": 9.12, "PBE0-D3(BJ)": 9.05, "r²SCAN-D4": 8.97, "B2GP-PLYP-D3(BJ)": 9.19}, "agreement": "They agree on its sign, and span 0.22 eV (2% of ωB97M-V's).", "of_which_eV": {"zero-point": -0.07, "spin–orbit": 0.04}, "dissociation_energy_of_LaH(tBu)2⁺_into_these_in_ωB97M-V_eV": 2.98}, {"dissociative attachment": "e⁻ + LaH(tBu)2 → LaH(tBu)⁻ + tBu", "eV": {"ωB97M-V": 1.81, "PBE0-D3(BJ)": 1.69, "r²SCAN-D4": 1.47, "B2GP-PLYP-D3(BJ)": 1.79}, "agreement": "They agree on its sign, and span 0.34 eV (19% of ωB97M-V's).", "of_which_eV": {"zero-point": -0.1, "spin–orbit": 0.01}, "dissociation_energy_of_LaH(tBu)2⁻_into_these_in_ωB97M-V_eV": 2.24}, {"dissociative attachment": "e⁻ + LaH(tBu)2 → LaH(tBu) + tBu⁻", "eV": {"ωB97M-V": 2.64, "PBE0-D3(BJ)": 2.55, "r²SCAN-D4": 2.42, "B2GP-PLYP-D3(BJ)": 2.62}, "agreement": "They agree on its sign, and span 0.22 eV (8% of ωB97M-V's).", "of_which_eV": {"zero-point": -0.14, "spin–orbit": 0.04}, "dissociation_energy_of_LaH(tBu)2⁻_into_these_in_ωB97M-V_eV": 3.08}, {"ion pair": "e⁻ + LaH(tBu)2 → LaH(tBu)⁺ (rearranged) + tBu⁻ + e⁻", "eV": {"ωB97M-V": 7.39, "PBE0-D3(BJ)": 7.36, "r²SCAN-D4": 7.26, "B2GP-PLYP-D3(BJ)": 7.44}, "agreement": "They agree on its sign, and span 0.18 eV (2% of ωB97M-V's).", "of_which_eV": {"zero-point": -0.12, "spin–orbit": 0.02}}]}], "notes": ["In ωB97M-V the lowest dissociative ionisation here is e⁻ + LaH(tBu)2 → LaH(tBu)⁺ (rearranged) + tBu + 2 e⁻, at 7.25 eV. It's the lowest in the other methods too.", "Of the thresholds given, the lowest whose ion keeps its own bonds is e⁻ + LaH(tBu)2 → La(tBu)2⁺ + H + 2 e⁻, at 7.46 eV.", "In ωB97M-V the lowest dissociative attachment here is e⁻ + LaH(tBu)2 → LaH(tBu)⁻ + tBu, at 1.81 eV. It's the lowest in the other methods too."]}, "structures": [{"species": "LaH(tBu)2", "spin": "singlet", "in_ωB97X-D3(BJ)": {"parts": [{"part": "La", "count": 1, "Hirshfeld_charge_e": 0.66}, {"part": "H", "count": 1, "distances_Å": {"La–H": 2.185}, "Hirshfeld_charge_e": -0.31}, {"part": "tBu", "count": 2, "distances_Å": {"La–C": 2.461}, "Hirshfeld_charge_e": -0.17}], "angles_degrees": {"C–La–C": [117], "C–La–H": [115, 120]}, "zero_point_energy_eV": 6.604, "atoms_Å": "La 0.000 0.000 0.000; H 1.183 0.561 1.749; C 0.754 -2.407 -1.396; C 1.100 -1.031 -1.945; C 0.083 -0.625 -3.007; C 2.540 -0.930 -2.421; H 0.531 -3.171 -2.167; H 1.551 -2.808 -0.746; H -0.192 -2.413 -0.779; H 0.314 0.363 -3.443; H -0.951 -0.552 -2.598; H 0.008 -1.346 -3.848; H 2.762 -1.603 -3.277; H 2.781 0.094 -2.754; H 3.253 -1.186 -1.618; C -1.838 2.298 0.793; C -1.936 1.435 -0.461; C -2.278 2.235 -1.709; C -2.878 0.263 -0.238; H -2.820 2.665 1.156; H -1.391 1.758 1.660; H -1.202 3.184 0.626; H -3.267 2.735 -1.645; H -2.298 1.599 -2.611; H -1.534 3.031 -1.891; H -3.133 -0.251 -1.180; H -2.456 -0.534 0.442; H -3.829 0.523 0.267"}}, {"species": "LaH(tBu)2⁺", "spin": "doublet", "⟨S²⟩_in_ωB97M-V": 0.75, "starts_relaxed": {"by the learned potential": 26, "by DFT": 3}, "in_ωB97X-D3(BJ)": {"parts": [{"part": "La", "count": 1, "Hirshfeld_charge_e": 0.8, "Hirshfeld_spin": 0.11}, {"part": "H", "count": 1, "distances_Å": {"La–H": 2.086}, "Hirshfeld_charge_e": -0.25, "Hirshfeld_spin": 0.01}, {"part": "tBu", "count": 1, "distances_Å": {"La–C": 2.375}, "Hirshfeld_charge_e": 0.02, "Hirshfeld_spin": 0.02}, {"part": "tBu", "count": 1, "distances_Å": {"La–C": 2.694}, "Hirshfeld_charge_e": 0.43, "Hirshfeld_spin": 0.86}], "angles_degrees": {"C–La–C": [97], "C–La–H": [100, 115]}, "zero_point_energy_eV": 6.642, "atoms_Å": "La 0.000 0.000 0.000; H 0.314 -0.674 1.949; C 2.851 -0.123 -0.139; C 1.971 0.405 -1.261; C 1.585 -0.713 -2.224; C 2.483 1.651 -1.964; H 3.652 -0.805 -0.475; H 3.319 0.692 0.435; H 2.298 -0.740 0.628; H 1.009 -0.341 -3.089; H 0.968 -1.530 -1.751; H 2.446 -1.284 -2.613; H 3.421 1.464 -2.519; H 1.751 2.034 -2.695; H 2.698 2.462 -1.249; C 0.672 2.618 1.286; C -0.599 2.581 0.487; C -0.760 3.485 -0.691; C -1.821 2.019 1.165; H 0.591 3.374 2.092; H 0.878 1.676 1.843; H 1.545 2.883 0.672; H -0.980 4.516 -0.349; H -1.600 3.185 -1.338; H 0.162 3.542 -1.290; H -2.600 1.701 0.448; H -1.589 1.190 1.867; H -2.298 2.788 1.802"}}, {"species": "LaH(tBu)2⁻", "spin": "doublet", "⟨S²⟩_in_ωB97M-V": 0.75, "starts_relaxed": {"by the learned potential": 26, "by DFT": 3}, "in_ωB97X-D3(BJ)": {"parts": [{"part": "La", "count": 1, "Hirshfeld_charge_e": 0.08, "Hirshfeld_spin": 0.85}, {"part": "H", "count": 1, "distances_Å": {"La–H": 2.233}, "Hirshfeld_charge_e": -0.32, "Hirshfeld_spin": 0.01}, {"part": "tBu", "count": 1, "distances_Å": {"La–C": 2.507}, "Hirshfeld_charge_e": -0.39, "Hirshfeld_spin": 0.09}, {"part": "tBu", "count": 1, "distances_Å": {"La–C": 2.502}, "Hirshfeld_charge_e": -0.37, "Hirshfeld_spin": 0.05}], "angles_degrees": {"C–La–C": [101], "C–La–H": [108]}, "zero_point_energy_eV": 6.572, "atoms_Å": "La 0.000 0.000 0.000; H 1.457 1.295 1.089; C -0.321 -1.075 -2.894; C 0.953 -0.535 -2.256; C 1.746 0.347 -3.203; C 1.782 -1.692 -1.714; H -0.129 -1.841 -3.682; H -0.986 -1.584 -2.159; H -0.922 -0.272 -3.356; H 2.649 0.757 -2.715; H 1.149 1.208 -3.550; H 2.091 -0.194 -4.117; H 2.000 -2.483 -2.467; H 2.751 -1.349 -1.306; H 1.266 -2.245 -0.889; C -2.116 2.005 0.754; C -1.952 1.424 -0.648; C -1.118 2.383 -1.491; C -3.285 1.097 -1.294; H -2.560 3.027 0.758; H -2.754 1.367 1.392; H -1.143 2.128 1.285; H -1.512 3.426 -1.487; H -1.054 2.057 -2.543; H -0.069 2.481 -1.124; H -3.152 0.641 -2.291; H -3.864 0.380 -0.686; H -3.932 1.997 -1.435"}}], "run_times": ["ωB97X-D3(BJ) relaxations of a neutral species, with its vibrations, and its single points in four functionals and with spin–orbit coupling, and its ions at that structure, its Hartree–Fock orbitals and its dipole in small fields, in PySCF, 2 runs (27 to 28 atoms): 1,292 to 2,322 s each on 16 vCPUs (AMD EPYC).", "search over the ions' shapes, conformers and spins, with the learned potential OrbMol-v2, 4 runs (13 to 28 atoms): 69 to 205 s each on 4 vCPUs (AMD EPYC).", "ωB97X-D3(BJ) relaxations of a cation, with its vibrations, and its single points in four functionals and with spin–orbit coupling, in PySCF, 2 runs (27 to 28 atoms): 1,022 to 1,792 s each on 16 vCPUs (AMD EPYC).", "ωB97X-D3(BJ) relaxations of an anion, with its vibrations, and its single points in four functionals and with spin–orbit coupling, in PySCF, 2 runs (27 to 28 atoms): 2,254 to 2,669 s each on 16 vCPUs (AMD EPYC).", "ωB97X-D3(BJ) relaxations of a neutral species, with its vibrations, and its single points in four functionals and with spin–orbit coupling, and its ions at that structure, its Hartree–Fock orbitals and its dipole in small fields, in PySCF, 2 runs (1 to 13 atoms): 6 to 315 s each on 4 vCPUs (AMD EPYC).", "ωB97X-D3(BJ) relaxations of a cation, with its vibrations, and its single points in four functionals and with spin–orbit coupling, in PySCF, 2 runs (1 to 13 atoms): 4 to 149 s each on 4 vCPUs (AMD EPYC).", "ωB97X-D3(BJ) relaxations of an anion, with its vibrations, and its single points in four functionals and with spin–orbit coupling, in PySCF, 2 runs (1 to 13 atoms): 4 to 297 s each on 4 vCPUs (AMD EPYC).", "search over shapes, conformers and spins, with the learned potential OrbMol-v2 (15 atoms): 33 s on 4 vCPUs (AMD EPYC).", "ωB97X-D3(BJ) relaxations of a neutral species, with its vibrations, and its single points in four functionals and with spin–orbit coupling, and its ions at that structure, its Hartree–Fock orbitals and its dipole in small fields, in PySCF (15 atoms): 1,071 s on 8 vCPUs (Intel Xeon).", "ωB97X-D3(BJ) relaxations of a cation, with its vibrations, and its single points in four functionals and with spin–orbit coupling, in PySCF (15 atoms): 584 s on 8 vCPUs (AMD EPYC).", "ωB97X-D3(BJ) relaxations of an anion, with its vibrations, and its single points in four functionals and with spin–orbit coupling, in PySCF (15 atoms): 1,157 s on 8 vCPUs (AMD EPYC)."]}